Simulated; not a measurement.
{"material": "amorphous Sc₀.₆Si₀.₄O₁.₇ on GaN", "family": "amorphous insulators on GaN and silicon carbide", "design": {"channel": "GaN", "host": "Sc", "guest": "Si", "share": 0.4, "nitrogen": 0}, "what": "one periodic stack of amorphous Sc₀.₆Si₀.₄O₁.₇ and GaN(0001), with two interfaces", "formula": "Ga120Sc26H18N120O82Si17", "method": "Quenched from the melt with the learned potential PET-MAD, and partly relaxed in r²SCAN with the channel's inner planes held. The barriers use this stack's line-up, HSE06 edges for the channel, and dielectric-dependent PBE0 edges for the vibrating glass. The channel is two mirrored halves, whose backs are capped with hydrogen and face each other across a gap.", "check_against_measurements": {"summary": "Barriers for holes were compared with 18 photoemission values from three groups, mostly of simple oxides on GaN. A change of insulator within one group's values was 0.63 eV off, against 1.03 eV for predicting no change, but among the metal oxides alone it was hardly better than predicting no change. Barriers for electrons failed the same check (1.6 eV off, no better than no change), and oxynitrides, the interface's own dipole and the other properties are unchecked.", "properties": {"barrier for holes": {"bar": "missed, with an error in a change of 0.63 eV, where 0.5 was allowed and predicting no change gives 1.03", "least_change_taken_as_resolved": "0.65 eV"}}, "failed": {"barrier for electrons": "an error in a change of 1.63 eV, against a bar of 0.50 and 1.60 for predicting no change"}}, "known_limit": "Against 12 measured cases on GaN and SiC, ten of this method's conduction edges were within about 0.8 eV, as often high as low. MgO's was about 3 eV too low, and that of an oxide of Al and Ti 1.5 eV too high. So a change in the barrier for electrons between insulators was no better than predicting none.", "caveats": ["By our own rule, a cell is partly crystallised if its cations' strongest Bragg peak is over half a perfect crystal's. Glassy ones have 0.15 to 0.4 of it, and some lie between.", "The hybrid's gaps of these glasses can miss those of real films by about 2 eV either way. Silica's is 9.9 eV against a measured 8.9 (Afanas'ev and Stesmans, 2000), and MgO's barriers on GaN are 2.3 eV for holes and 0.1 for electrons, against a measured 1.2 and 2.8 (Supardan and colleagues, 2019)."], "quench_ps": 13.8, "partly_crystallised": false, "strongest_bragg_peak_of_the_cations": 0.276, "barriers_ev": {"electrons": 2.785, "holes": 1.105}, "r2scan_gap_at_one_k_point_ev": 2.222, "largest_force_left_ev_angstrom": 0.126, "structure_from_learned_potential": {"lattice_angstrom": [[9.567, 5.524, 0.0], [-9.567, 5.524, 0.0], [0.0, 0.0, 46.321]], "sites_fractional": [["Ga", 0.9983, 0.5009, 0.6048], ["Ga", 0.1697, 0.8324, 0.6037], ["Ga", 0.0089, 0.0041, 0.6048], ["Ga", 0.1671, 0.3371, 0.6033], ["Ga", 0.333, 0.6656, 0.6046], ["Ga", 0.3373, 0.1721, 0.6038], ["Ga", 0.4998, 0.5007, 0.6043], ["Ga", 0.6648, 0.8423, 0.6058], ["Ga", 0.4965, 0.9952, 0.6081], ["Ga", 0.6717, 0.3364, 0.6078], ["Ga", 0.8369, 0.6772, 0.6069], ["Ga", 0.8421, 0.1653, 0.6032], ["N", 0.1665, 0.6636, 0.591], ["N", 0.3364, 0.0037, 0.5916], ["N", 0.1678, 0.1703, 0.5912], ["N", 0.3356, 0.5003, 0.5903], ["N", 0.4962, 0.8342, 0.5914], ["N", 0.5064, 0.3373, 0.5917], ["N", 0.6663, 0.6726, 0.5936], ["N", 0.8391, 0.9962, 0.5907], ["N", 0.6687, 0.1649, 0.5946], ["N", 0.8317, 0.507, 0.5927], ["N", 0.0038, 0.8363, 0.5916], ["N", 0.001, 0.3355, 0.59], ["Ga", 0.1666, 0.6656, 0.5492], ["Ga", 0.3343, 0.0003, 0.5496], ["Ga", 0.1663, 0.1669, 0.549], ["Ga", 0.3339, 0.5004, 0.5488], ["Ga", 0.4994, 0.8338, 0.5496], ["Ga", 0.5014, 0.3341, 0.5496], ["Ga", 0.667, 0.6679, 0.5503], ["Ga", 0.834, 0.9989, 0.549], ["Ga", 0.6661, 0.1662, 0.5507], ["Ga", 0.8326, 0.5009, 0.5503], ["Ga", 0.0001, 0.8334, 0.5494], ["Ga", 0.0004, 0.334, 0.5487], ["N", 0.0, 0.5, 0.5358], ["N", 0.1667, 0.8333, 0.5358], ["N", 0.0, 0.0, 0.5358], ["N", 0.1667, 0.3333, 0.5358], ["N", 0.3333, 0.6667, 0.5358], ["N", 0.3333, 0.1667, 0.5358], ["N", 0.5, 0.5, 0.5358], ["N", 0.6667, 0.8333, 0.5358], ["N", 0.5, 0.0, 0.5358], ["N", 0.6667, 0.3333, 0.5358], ["N", 0.8333, 0.6667, 0.5358], ["N", 0.8333, 0.1667, 0.5358], ["Ga", 0.0, 0.5, 0.4936], ["Ga", 0.1667, 0.8333, 0.4936], ["Ga", 0.0, 0.0, 0.4936], ["Ga", 0.1667, 0.3333, 0.4936], ["Ga", 0.3333, 0.6667, 0.4936], ["Ga", 0.3333, 0.1667, 0.4936], ["Ga", 0.5, 0.5, 0.4936], ["Ga", 0.6667, 0.8333, 0.4936], ["Ga", 0.5, 0.0, 0.4936], ["Ga", 0.6667, 0.3333, 0.4936], ["Ga", 0.8333, 0.6667, 0.4936], ["Ga", 0.8333, 0.1667, 0.4936], ["N", 0.1667, 0.6667, 0.4798], ["N", 0.3333, 1.0, 0.4798], ["N", 0.1667, 0.1667, 0.4798], ["N", 0.3333, 0.5, 0.4798], ["N", 0.5, 0.8333, 0.4798], ["N", 0.5, 0.3333, 0.4798], ["N", 0.6667, 0.6667, 0.4798], ["N", 0.8333, 1.0, 0.4798], ["N", 0.6667, 0.1667, 0.4798], ["N", 0.8333, 0.5, 0.4798], ["N", 0.0, 0.8333, 0.4798], ["N", 1.0, 0.3333, 0.4798], ["Ga", 0.1667, 0.6667, 0.4375], ["Ga", 0.3333, 1.0, 0.4375], ["Ga", 0.1667, 0.1667, 0.4375], ["Ga", 0.3333, 0.5, 0.4375], ["Ga", 0.5, 0.8333, 0.4375], ["Ga", 0.5, 0.3333, 0.4375], ["Ga", 0.6667, 0.6667, 0.4375], ["Ga", 0.8333, 1.0, 0.4375], ["Ga", 0.6667, 0.1667, 0.4375], ["Ga", 0.8333, 0.5, 0.4375], ["Ga", 0.0, 0.8333, 0.4375], ["Ga", 1.0, 0.3333, 0.4375], ["N", 0.0, 0.5, 0.4237], ["N", 0.1667, 0.8333, 0.4237], ["N", 0.0, 0.0, 0.4237], ["N", 0.1667, 0.3333, 0.4237], ["N", 0.3333, 0.6667, 0.4237], ["N", 0.3333, 0.1667, 0.4237], ["N", 0.5, 0.5, 0.4237], ["N", 0.6667, 0.8333, 0.4237], ["N", 0.5, 0.0, 0.4237], ["N", 0.6667, 0.3333, 0.4237], ["N", 0.8333, 0.6667, 0.4237], ["N", 0.8333, 0.1667, 0.4237], ["Ga", 0.0, 0.5, 0.3814], ["Ga", 0.1667, 0.8333, 0.3814], ["Ga", 0.0, 0.0, 0.3814], ["Ga", 0.1667, 0.3333, 0.3814], ["Ga", 0.3333, 0.6667, 0.3814], ["Ga", 0.3333, 0.1667, 0.3814], ["Ga", 0.5, 0.5, 0.3814], ["Ga", 0.6667, 0.8333, 0.3814], ["Ga", 0.5, 0.0, 0.3814], ["Ga", 0.6667, 0.3333, 0.3814], ["Ga", 0.8333, 0.6667, 0.3814], ["Ga", 0.8333, 0.1667, 0.3814], ["N", 0.1667, 0.6667, 0.3676], ["N", 0.3333, 1.0, 0.3676], ["N", 0.1667, 0.1667, 0.3676], ["N", 0.3333, 0.5, 0.3676], ["N", 0.5, 0.8333, 0.3676], ["N", 0.5, 0.3333, 0.3676], ["N", 0.6667, 0.6667, 0.3676], ["N", 0.8333, 1.0, 0.3676], ["N", 0.6667, 0.1667, 0.3676], ["N", 0.8333, 0.5, 0.3676], ["N", 0.0, 0.8333, 0.3676], ["N", 1.0, 0.3333, 0.3676], ["H", 0.3333, 1.0, 0.3456], ["H", 0.1667, 0.1667, 0.3456], ["H", 0.3333, 0.5, 0.3456], ["H", 0.5, 0.8333, 0.3456], ["H", 0.6667, 0.6667, 0.3456], ["H", 0.6667, 0.1667, 0.3456], ["H", 0.8333, 0.5, 0.3456], ["H", 0.0, 0.8333, 0.3456], ["H", 1.0, 0.3333, 0.3456], ["Ga", 0.9971, 0.4944, 0.0016], ["Ga", 0.1642, 0.83, 0.9993], ["Ga", 0.998, 0.9954, 0.0002], ["Ga", 0.1651, 0.3303, 0.0022], ["Ga", 0.3284, 0.6596, 0.9993], ["Ga", 0.3303, 0.1627, 0.0007], ["Ga", 0.5019, 0.4943, 0.0001], ["Ga", 0.6673, 0.8272, 0.9999], ["Ga", 0.4968, 0.993, 0.999], ["Ga", 0.6656, 0.3256, 0.9999], ["Ga", 0.8334, 0.6608, 0.9991], ["Ga", 0.8272, 0.1566, 0.9993], ["N", 0.1646, 0.663, 0.0138], ["N", 0.3313, 0.9955, 0.0134], ["N", 0.1634, 0.1632, 0.0144], ["N", 0.3347, 0.4977, 0.0135], ["N", 0.4967, 0.8254, 0.0125], ["N", 0.5004, 0.3273, 0.0143], ["N", 0.6677, 0.661, 0.0143], ["N", 0.8321, 0.9947, 0.0144], ["N", 0.6623, 0.159, 0.0138], ["N", 0.8308, 0.4935, 0.0137], ["N", 0.9982, 0.8286, 0.0135], ["N", 0.9945, 0.3256, 0.014], ["Ga", 0.1669, 0.6668, 0.056], ["Ga", 0.3334, 0.9995, 0.0557], ["Ga", 0.1662, 0.1659, 0.0564], ["Ga", 0.3345, 0.5005, 0.056], ["Ga", 0.4999, 0.8325, 0.0554], ["Ga", 0.5005, 0.3327, 0.0561], ["Ga", 0.6673, 0.6662, 0.0559], ["Ga", 0.8334, 0.9995, 0.056], ["Ga", 0.6662, 0.1657, 0.0558], ["Ga", 0.8326, 0.4994, 0.056], ["Ga", 0.9998, 0.8327, 0.0557], ["Ga", 0.9986, 0.3317, 0.0562], ["N", 0.0, 0.5, 0.0699], ["N", 0.1667, 0.8333, 0.0699], ["N", 0.0, 0.0, 0.0699], ["N", 0.1667, 0.3333, 0.0699], ["N", 0.3333, 0.6667, 0.0699], ["N", 0.3333, 0.1667, 0.0699], ["N", 0.5, 0.5, 0.0699], ["N", 0.6667, 0.8333, 0.0699], ["N", 0.5, 0.0, 0.0699], ["N", 0.6667, 0.3333, 0.0699], ["N", 0.8333, 0.6667, 0.0699], ["N", 0.8333, 0.1667, 0.0699], ["Ga", 0.0, 0.5, 0.1121], ["Ga", 0.1667, 0.8333, 0.1121], ["Ga", 0.0, 0.0, 0.1121], ["Ga", 0.1667, 0.3333, 0.1121], ["Ga", 0.3333, 0.6667, 0.1121], ["Ga", 0.3333, 0.1667, 0.1121], ["Ga", 0.5, 0.5, 0.1121], ["Ga", 0.6667, 0.8333, 0.1121], ["Ga", 0.5, 0.0, 0.1121], ["Ga", 0.6667, 0.3333, 0.1121], ["Ga", 0.8333, 0.6667, 0.1121], ["Ga", 0.8333, 0.1667, 0.1121], ["N", 0.1667, 0.6667, 0.126], ["N", 0.3333, 1.0, 0.126], ["N", 0.1667, 0.1667, 0.126], ["N", 0.3333, 0.5, 0.126], ["N", 0.5, 0.8333, 0.126], ["N", 0.5, 0.3333, 0.126], ["N", 0.6667, 0.6667, 0.126], ["N", 0.8333, 1.0, 0.126], ["N", 0.6667, 0.1667, 0.126], ["N", 0.8333, 0.5, 0.126], ["N", 0.0, 0.8333, 0.126], ["N", 1.0, 0.3333, 0.126], ["Ga", 0.1667, 0.6667, 0.1682], ["Ga", 0.3333, 1.0, 0.1682], ["Ga", 0.1667, 0.1667, 0.1682], ["Ga", 0.3333, 0.5, 0.1682], ["Ga", 0.5, 0.8333, 0.1682], ["Ga", 0.5, 0.3333, 0.1682], ["Ga", 0.6667, 0.6667, 0.1682], ["Ga", 0.8333, 1.0, 0.1682], ["Ga", 0.6667, 0.1667, 0.1682], ["Ga", 0.8333, 0.5, 0.1682], ["Ga", 0.0, 0.8333, 0.1682], ["Ga", 1.0, 0.3333, 0.1682], ["N", 0.0, 0.5, 0.182], ["N", 0.1667, 0.8333, 0.182], ["N", 0.0, 0.0, 0.182], ["N", 0.1667, 0.3333, 0.182], ["N", 0.3333, 0.6667, 0.182], ["N", 0.3333, 0.1667, 0.182], ["N", 0.5, 0.5, 0.182], ["N", 0.6667, 0.8333, 0.182], ["N", 0.5, 0.0, 0.182], ["N", 0.6667, 0.3333, 0.182], ["N", 0.8333, 0.6667, 0.182], ["N", 0.8333, 0.1667, 0.182], ["Ga", 0.0, 0.5, 0.2243], ["Ga", 0.1667, 0.8333, 0.2243], ["Ga", 0.0, 0.0, 0.2243], ["Ga", 0.1667, 0.3333, 0.2243], ["Ga", 0.3333, 0.6667, 0.2243], ["Ga", 0.3333, 0.1667, 0.2243], ["Ga", 0.5, 0.5, 0.2243], ["Ga", 0.6667, 0.8333, 0.2243], ["Ga", 0.5, 0.0, 0.2243], ["Ga", 0.6667, 0.3333, 0.2243], ["Ga", 0.8333, 0.6667, 0.2243], ["Ga", 0.8333, 0.1667, 0.2243], ["N", 0.1667, 0.6667, 0.2381], ["N", 0.3333, 1.0, 0.2381], ["N", 0.1667, 0.1667, 0.2381], ["N", 0.3333, 0.5, 0.2381], ["N", 0.5, 0.8333, 0.2381], ["N", 0.5, 0.3333, 0.2381], ["N", 0.6667, 0.6667, 0.2381], ["N", 0.8333, 1.0, 0.2381], ["N", 0.6667, 0.1667, 0.2381], ["N", 0.8333, 0.5, 0.2381], ["N", 0.0, 0.8333, 0.2381], ["N", 1.0, 0.3333, 0.2381], ["H", 0.3333, 1.0, 0.2601], ["H", 0.1667, 0.1667, 0.2601], ["H", 0.3333, 0.5, 0.2601], ["H", 0.5, 0.8333, 0.2601], ["H", 0.6667, 0.6667, 0.2601], ["H", 0.6667, 0.1667, 0.2601], ["H", 0.8333, 0.5, 0.2601], ["H", 0.0, 0.8333, 0.2601], ["H", 1.0, 0.3333, 0.2601], ["O", 0.8491, 0.504, 0.8542], ["Si", 0.4883, 0.2948, 0.7311], ["O", 0.5337, 0.288, 0.697], ["O", 0.6618, 0.9532, 0.9117], ["O", 0.7902, 0.1152, 0.9609], ["Sc", 0.025, 0.8484, 0.9317], ["O", 0.1471, 0.6436, 0.8649], ["Sc", 0.6509, 0.1288, 0.9338], ["O", 0.999, 0.8315, 0.6952], ["O", 0.1376, 0.0348, 0.9111], ["Sc", 0.617, 0.463, 0.6718], ["O", 0.9739, 0.6466, 0.9076], ["O", 0.2793, 0.6347, 0.9577], ["O", 0.194, 0.1953, 0.6906], ["Sc", 0.0157, 0.839, 0.8185], ["Sc", 0.4031, 0.9733, 0.7427], ["Sc", 0.64, 0.5809, 0.8083], ["O", 0.6739, 0.3132, 0.9588], ["O", 0.9908, 0.9013, 0.7783], ["Sc", 0.7976, 0.8814, 0.777], ["O", 0.4398, 0.5065, 0.8005], ["O", 0.9151, 0.1525, 0.6399], ["Si", 0.2595, 0.3383, 0.7106], ["Si", 0.1452, 0.4819, 0.9479], ["O", 0.0075, 0.629, 0.8072], ["O", 0.6545, 0.3308, 0.6475], ["Sc", 0.4609, 0.4434, 0.8784], ["Si", 0.3133, 0.1708, 0.8258], ["Sc", 0.4993, 0.3142, 0.9391], ["O", 0.8372, 0.723, 0.6462], ["Si", 0.7371, 0.5711, 0.7387], ["O", 0.5277, 0.4884, 0.9613], ["Si", 0.4767, 0.8606, 0.8026], ["O", 0.6203, 0.5477, 0.8527], ["Sc", 0.992, 0.3406, 0.6655], ["O", 0.9609, 0.4556, 0.6423], ["O", 0.6902, 0.5793, 0.7054], ["O", 0.3545, 0.6498, 0.6436], ["O", 0.1842, 0.3766, 0.6432], ["O", 0.6352, 0.4027, 0.7471], ["O", 0.4753, 0.495, 0.6457], ["O", 0.3914, 0.1429, 0.7433], ["O", 0.5389, 0.027, 0.7097], ["O", 0.1156, 0.4463, 0.9136], ["O", 0.3293, 0.4821, 0.8531], ["O", 0.7934, 0.9666, 0.7419], ["Si", 0.864, 0.4841, 0.8204], ["Si", 0.2996, 0.4298, 0.8186], ["Sc", 0.1028, 0.6638, 0.7161], ["O", 0.1656, 0.8305, 0.9594], ["O", 0.0055, 0.4816, 0.9608], ["O", 0.442, 0.2001, 0.8053], ["Si", 0.2907, 0.8813, 0.6659], ["O", 0.0075, 0.0021, 0.96], ["Sc", 0.3298, 0.6654, 0.8622], ["O", 0.5627, 0.8076, 0.8631], ["O", 0.3761, 0.8253, 0.7742], ["O", 0.2801, 0.0127, 0.6811], ["O", 0.8029, 0.7859, 0.8224], ["O", 0.4453, 0.9796, 0.6484], ["O", 0.6903, 0.8146, 0.9613], ["O", 0.887, 0.2824, 0.745], ["Sc", 0.8336, 0.9814, 0.9363], ["Sc", 0.9834, 0.2619, 0.8249], ["O", 0.1952, 0.0074, 0.8284], ["O", 0.325, 0.198, 0.6422], ["Si", 0.0904, 0.7305, 0.8816], ["O", 0.2161, 0.8627, 0.8997], ["O", 0.722, 0.4559, 0.8037], ["O", 0.1225, 0.5466, 0.7509], ["O", 0.3523, 0.3009, 0.9105], ["Sc", 0.6772, 0.6533, 0.9382], ["O", 0.3785, 0.2339, 0.8582], ["Si", 0.554, 0.7999, 0.8982], ["O", 0.3143, 0.4762, 0.6899], ["Si", 0.9745, 0.298, 0.9009], ["O", 0.856, 0.3338, 0.8131], ["O", 0.5467, 0.6509, 0.9056], ["O", 0.9825, 0.2834, 0.8665], ["Si", 0.7916, 0.0317, 0.661], ["O", 0.4879, 0.1419, 0.9144], ["O", 0.3482, 0.7373, 0.8221], ["Sc", 0.7966, 0.6211, 0.8762], ["O", 0.1699, 0.808, 0.6422], ["O", 0.5584, 0.0098, 0.8192], ["O", 0.6026, 0.822, 0.7987], ["O", 0.5998, 0.0946, 0.764], ["O", 0.8354, 0.3033, 0.9124], ["Sc", 0.73, 0.0965, 0.7335], ["O", 0.7747, 0.1441, 0.6817], ["Sc", 0.0154, 0.8484, 0.7395], ["Si", 0.9281, 0.8551, 0.6678], ["O", 0.6635, 0.9317, 0.6402], ["O", 0.8429, 0.9353, 0.677], ["O", 0.8477, 0.6464, 0.9592], ["O", 0.0018, 0.7816, 0.8618], ["O", 0.484, 0.9734, 0.959], ["O", 0.2291, 0.2588, 0.8177], ["O", 0.9857, 0.172, 0.9167], ["O", 0.0621, 0.9922, 0.6484], ["Sc", 0.1859, 0.6358, 0.7911], ["O", 0.0283, 0.4536, 0.702], ["O", 0.1347, 0.3227, 0.7307], ["O", 0.3932, 0.369, 0.729], ["O", 0.9072, 0.6313, 0.7366], ["O", 0.324, 0.1884, 0.962], ["O", 0.3927, 0.7645, 0.9029], ["Sc", 0.7189, 0.9104, 0.8347], ["O", 0.6759, 0.4866, 0.9114], ["O", 0.1808, 0.8339, 0.7415], ["O", 0.1687, 0.4511, 0.8079], ["O", 0.1655, 0.3568, 0.9618], ["O", 0.2691, 0.7735, 0.691], ["O", 0.8705, 0.0651, 0.8133], ["Sc", 0.8405, 0.4776, 0.9337], ["Si", 0.2165, 0.1021, 0.6662], ["Sc", 0.5737, 0.1451, 0.6765], ["O", 0.8397, 0.8131, 0.914], ["Sc", 0.6192, 0.2025, 0.799], ["O", 0.718, 0.6671, 0.7634], ["Si", 0.3351, 0.5057, 0.6557], ["Sc", 0.3168, 0.0961, 0.8918], ["Si", 0.0373, 0.3946, 0.7344], ["Sc", 0.1694, 0.1895, 0.9363], ["Sc", 0.3214, 0.8338, 0.9364]]}, "structure_after_r2scan": {"lattice_angstrom": [[9.567, 5.524, 0.0], [-9.567, 5.524, 0.0], [0.0, 0.0, 46.321]], "sites_fractional": [["Ga", 0.9984, 0.5032, 0.6053], ["Ga", 0.1709, 0.8348, 0.6044], ["Ga", 0.0098, 0.0062, 0.6054], ["Ga", 0.1672, 0.3391, 0.6039], ["Ga", 0.3338, 0.6677, 0.6049], ["Ga", 0.3376, 0.1734, 0.6044], ["Ga", 0.4998, 0.5025, 0.6048], ["Ga", 0.6653, 0.8452, 0.6062], ["Ga", 0.4983, 0.9977, 0.6088], ["Ga", 0.6714, 0.3386, 0.6081], ["Ga", 0.8388, 0.681, 0.608], ["Ga", 0.8423, 0.1675, 0.6036], ["N", 0.1672, 0.6662, 0.5913], ["N", 0.3376, 0.0056, 0.592], ["N", 0.1684, 0.1722, 0.5915], ["N", 0.3359, 0.5022, 0.5904], ["N", 0.4969, 0.8363, 0.5915], ["N", 0.5058, 0.3391, 0.5919], ["N", 0.6674, 0.6749, 0.5941], ["N", 0.8402, 0.9988, 0.591], ["N", 0.6693, 0.1672, 0.5946], ["N", 0.8321, 0.5098, 0.5931], ["N", 0.0051, 0.8388, 0.592], ["N", 0.0015, 0.3377, 0.5903], ["Ga", 0.1667, 0.666, 0.5495], ["Ga", 0.3345, 0.0007, 0.5499], ["Ga", 0.1664, 0.1671, 0.5493], ["Ga", 0.3338, 0.5005, 0.549], ["Ga", 0.4993, 0.8341, 0.5498], ["Ga", 0.5013, 0.3344, 0.5498], ["Ga", 0.6672, 0.6682, 0.5506], ["Ga", 0.8344, 0.9992, 0.5493], ["Ga", 0.6659, 0.1664, 0.5509], ["Ga", 0.8327, 0.5015, 0.5506], ["Ga", 0.0002, 0.8336, 0.5498], ["Ga", 0.0005, 0.3343, 0.5489], ["N", 0.0, 0.5, 0.5358], ["N", 0.1667, 0.8333, 0.5358], ["N", 0.0, 0.0, 0.5358], ["N", 0.1667, 0.3333, 0.5358], ["N", 0.3333, 0.6667, 0.5358], ["N", 0.3333, 0.1667, 0.5358], ["N", 0.5, 0.5, 0.5358], ["N", 0.6667, 0.8333, 0.5358], ["N", 0.5, 0.0, 0.5358], ["N", 0.6667, 0.3333, 0.5358], ["N", 0.8333, 0.6667, 0.5358], ["N", 0.8333, 0.1667, 0.5358], ["Ga", 0.0, 0.5, 0.4936], ["Ga", 0.1667, 0.8333, 0.4936], ["Ga", 0.0, 0.0, 0.4936], ["Ga", 0.1667, 0.3333, 0.4936], ["Ga", 0.3333, 0.6667, 0.4936], ["Ga", 0.3333, 0.1667, 0.4936], ["Ga", 0.5, 0.5, 0.4936], ["Ga", 0.6667, 0.8333, 0.4936], ["Ga", 0.5, 0.0, 0.4936], ["Ga", 0.6667, 0.3333, 0.4936], ["Ga", 0.8333, 0.6667, 0.4936], ["Ga", 0.8333, 0.1667, 0.4936], ["N", 0.1667, 0.6667, 0.4798], ["N", 0.3333, 1.0, 0.4798], ["N", 0.1667, 0.1667, 0.4798], ["N", 0.3333, 0.5, 0.4798], ["N", 0.5, 0.8333, 0.4798], ["N", 0.5, 0.3333, 0.4798], ["N", 0.6667, 0.6667, 0.4798], ["N", 0.8333, 1.0, 0.4798], ["N", 0.6667, 0.1667, 0.4798], ["N", 0.8333, 0.5, 0.4798], ["N", 0.0, 0.8333, 0.4798], ["N", 1.0, 0.3333, 0.4798], ["Ga", 0.1667, 0.6667, 0.4375], ["Ga", 0.3333, 1.0, 0.4375], ["Ga", 0.1667, 0.1667, 0.4375], ["Ga", 0.3333, 0.5, 0.4375], ["Ga", 0.5, 0.8333, 0.4375], ["Ga", 0.5, 0.3333, 0.4375], ["Ga", 0.6667, 0.6667, 0.4375], ["Ga", 0.8333, 1.0, 0.4375], ["Ga", 0.6667, 0.1667, 0.4375], ["Ga", 0.8333, 0.5, 0.4375], ["Ga", 0.0, 0.8333, 0.4375], ["Ga", 1.0, 0.3333, 0.4375], ["N", 0.0, 0.5, 0.4237], ["N", 0.1667, 0.8333, 0.4237], ["N", 0.0, 0.0, 0.4237], ["N", 0.1667, 0.3333, 0.4237], ["N", 0.3333, 0.6667, 0.4237], ["N", 0.3333, 0.1667, 0.4237], ["N", 0.5, 0.5, 0.4237], ["N", 0.6667, 0.8333, 0.4237], ["N", 0.5, 0.0, 0.4237], ["N", 0.6667, 0.3333, 0.4237], ["N", 0.8333, 0.6667, 0.4237], ["N", 0.8333, 0.1667, 0.4237], ["Ga", 0.0, 0.5, 0.3814], ["Ga", 0.1667, 0.8333, 0.3814], ["Ga", 0.0, 0.0, 0.3814], ["Ga", 0.1667, 0.3333, 0.3814], ["Ga", 0.3333, 0.6667, 0.3814], ["Ga", 0.3333, 0.1667, 0.3814], ["Ga", 0.5, 0.5, 0.3814], ["Ga", 0.6667, 0.8333, 0.3814], ["Ga", 0.5, 0.0, 0.3814], ["Ga", 0.6667, 0.3333, 0.3814], ["Ga", 0.8333, 0.6667, 0.3814], ["Ga", 0.8333, 0.1667, 0.3814], ["N", 0.1667, 0.6667, 0.3676], ["N", 0.3333, 1.0, 0.3676], ["N", 0.1667, 0.1667, 0.3676], ["N", 0.3333, 0.5, 0.3676], ["N", 0.5, 0.8333, 0.3676], ["N", 0.5, 0.3333, 0.3676], ["N", 0.6667, 0.6667, 0.3676], ["N", 0.8333, 1.0, 0.3676], ["N", 0.6667, 0.1667, 0.3676], ["N", 0.8333, 0.5, 0.3676], ["N", 0.0, 0.8333, 0.3676], ["N", 1.0, 0.3333, 0.3676], ["H", 0.3333, 1.0, 0.3456], ["H", 0.1667, 0.1667, 0.3456], ["H", 0.3333, 0.5, 0.3456], ["H", 0.5, 0.8333, 0.3456], ["H", 0.6667, 0.6667, 0.3456], ["H", 0.6667, 0.1667, 0.3456], ["H", 0.8333, 0.5, 0.3456], ["H", 0.0, 0.8333, 0.3456], ["H", 1.0, 0.3333, 0.3456], ["Ga", 0.9968, 0.4962, 0.0016], ["Ga", 0.1643, 0.8319, 0.9994], ["Ga", 0.9985, 0.9978, 0.9999], ["Ga", 0.1649, 0.3324, 0.002], ["Ga", 0.3283, 0.6616, 0.9992], ["Ga", 0.3301, 0.1651, 0.0005], ["Ga", 0.502, 0.4962, 0.0001], ["Ga", 0.6678, 0.8296, 0.0001], ["Ga", 0.4972, 0.9955, 0.9993], ["Ga", 0.6653, 0.3275, 0.9997], ["Ga", 0.8334, 0.6625, 0.9992], ["Ga", 0.8273, 0.1588, 0.9993], ["N", 0.1647, 0.6647, 0.0138], ["N", 0.3315, 0.9979, 0.0135], ["N", 0.1634, 0.1655, 0.0143], ["N", 0.3347, 0.4996, 0.0135], ["N", 0.4967, 0.8271, 0.0126], ["N", 0.5005, 0.3291, 0.0142], ["N", 0.668, 0.6631, 0.0142], ["N", 0.8328, 0.997, 0.0144], ["N", 0.6627, 0.1613, 0.0138], ["N", 0.8306, 0.495, 0.0137], ["N", 0.9983, 0.8308, 0.0134], ["N", 0.9948, 0.3278, 0.0141], ["Ga", 0.1668, 0.6671, 0.056], ["Ga", 0.3333, 0.9999, 0.0556], ["Ga", 0.166, 0.1662, 0.0562], ["Ga", 0.3344, 0.5007, 0.0559], ["Ga", 0.4997, 0.8325, 0.0554], ["Ga", 0.5005, 0.3329, 0.0559], ["Ga", 0.6673, 0.6664, 0.0558], ["Ga", 0.8336, 0.9999, 0.0559], ["Ga", 0.6661, 0.1661, 0.0557], ["Ga", 0.8324, 0.4995, 0.0559], ["Ga", 0.9996, 0.833, 0.0556], ["Ga", 0.9985, 0.3319, 0.0561], ["N", 0.0, 0.5, 0.0699], ["N", 0.1667, 0.8333, 0.0699], ["N", 0.0, 0.0, 0.0699], ["N", 0.1667, 0.3333, 0.0699], ["N", 0.3333, 0.6667, 0.0699], ["N", 0.3333, 0.1667, 0.0699], ["N", 0.5, 0.5, 0.0699], ["N", 0.6667, 0.8333, 0.0699], ["N", 0.5, 0.0, 0.0699], ["N", 0.6667, 0.3333, 0.0699], ["N", 0.8333, 0.6667, 0.0699], ["N", 0.8333, 0.1667, 0.0699], ["Ga", 0.0, 0.5, 0.1121], ["Ga", 0.1667, 0.8333, 0.1121], ["Ga", 0.0, 0.0, 0.1121], ["Ga", 0.1667, 0.3333, 0.1121], ["Ga", 0.3333, 0.6667, 0.1121], ["Ga", 0.3333, 0.1667, 0.1121], ["Ga", 0.5, 0.5, 0.1121], ["Ga", 0.6667, 0.8333, 0.1121], ["Ga", 0.5, 0.0, 0.1121], ["Ga", 0.6667, 0.3333, 0.1121], ["Ga", 0.8333, 0.6667, 0.1121], ["Ga", 0.8333, 0.1667, 0.1121], ["N", 0.1667, 0.6667, 0.126], ["N", 0.3333, 1.0, 0.126], ["N", 0.1667, 0.1667, 0.126], ["N", 0.3333, 0.5, 0.126], ["N", 0.5, 0.8333, 0.126], ["N", 0.5, 0.3333, 0.126], ["N", 0.6667, 0.6667, 0.126], ["N", 0.8333, 1.0, 0.126], ["N", 0.6667, 0.1667, 0.126], ["N", 0.8333, 0.5, 0.126], ["N", 0.0, 0.8333, 0.126], ["N", 1.0, 0.3333, 0.126], ["Ga", 0.1667, 0.6667, 0.1682], ["Ga", 0.3333, 1.0, 0.1682], ["Ga", 0.1667, 0.1667, 0.1682], ["Ga", 0.3333, 0.5, 0.1682], ["Ga", 0.5, 0.8333, 0.1682], ["Ga", 0.5, 0.3333, 0.1682], ["Ga", 0.6667, 0.6667, 0.1682], ["Ga", 0.8333, 1.0, 0.1682], ["Ga", 0.6667, 0.1667, 0.1682], ["Ga", 0.8333, 0.5, 0.1682], ["Ga", 0.0, 0.8333, 0.1682], ["Ga", 1.0, 0.3333, 0.1682], ["N", 0.0, 0.5, 0.182], ["N", 0.1667, 0.8333, 0.182], ["N", 0.0, 0.0, 0.182], ["N", 0.1667, 0.3333, 0.182], ["N", 0.3333, 0.6667, 0.182], ["N", 0.3333, 0.1667, 0.182], ["N", 0.5, 0.5, 0.182], ["N", 0.6667, 0.8333, 0.182], ["N", 0.5, 0.0, 0.182], ["N", 0.6667, 0.3333, 0.182], ["N", 0.8333, 0.6667, 0.182], ["N", 0.8333, 0.1667, 0.182], ["Ga", 0.0, 0.5, 0.2243], ["Ga", 0.1667, 0.8333, 0.2243], ["Ga", 0.0, 0.0, 0.2243], ["Ga", 0.1667, 0.3333, 0.2243], ["Ga", 0.3333, 0.6667, 0.2243], ["Ga", 0.3333, 0.1667, 0.2243], ["Ga", 0.5, 0.5, 0.2243], ["Ga", 0.6667, 0.8333, 0.2243], ["Ga", 0.5, 0.0, 0.2243], ["Ga", 0.6667, 0.3333, 0.2243], ["Ga", 0.8333, 0.6667, 0.2243], ["Ga", 0.8333, 0.1667, 0.2243], ["N", 0.1667, 0.6667, 0.2381], ["N", 0.3333, 1.0, 0.2381], ["N", 0.1667, 0.1667, 0.2381], ["N", 0.3333, 0.5, 0.2381], ["N", 0.5, 0.8333, 0.2381], ["N", 0.5, 0.3333, 0.2381], ["N", 0.6667, 0.6667, 0.2381], ["N", 0.8333, 1.0, 0.2381], ["N", 0.6667, 0.1667, 0.2381], ["N", 0.8333, 0.5, 0.2381], ["N", 0.0, 0.8333, 0.2381], ["N", 1.0, 0.3333, 0.2381], ["H", 0.3333, 1.0, 0.2601], ["H", 0.1667, 0.1667, 0.2601], ["H", 0.3333, 0.5, 0.2601], ["H", 0.5, 0.8333, 0.2601], ["H", 0.6667, 0.6667, 0.2601], ["H", 0.6667, 0.1667, 0.2601], ["H", 0.8333, 0.5, 0.2601], ["H", 0.0, 0.8333, 0.2601], ["H", 1.0, 0.3333, 0.2601], ["O", 0.8542, 0.5249, 0.8542], ["Si", 0.498, 0.3154, 0.7326], ["O", 0.5431, 0.3055, 0.6985], ["O", 0.6666, 0.9632, 0.9117], ["O", 0.7914, 0.1204, 0.9609], ["Sc", 0.0314, 0.8578, 0.9312], ["O", 0.1545, 0.6526, 0.8656], ["Sc", 0.6498, 0.1343, 0.9339], ["O", 0.9994, 0.8493, 0.698], ["O", 0.1406, 0.043, 0.9105], ["Sc", 0.6229, 0.4739, 0.6716], ["O", 0.9764, 0.652, 0.9079], ["O", 0.2781, 0.6392, 0.9576], ["O", 0.1991, 0.2037, 0.6911], ["Sc", 0.0341, 0.8687, 0.8213], ["Sc", 0.405, 0.9853, 0.7443], ["Sc", 0.65, 0.6304, 0.8116], ["O", 0.6717, 0.3163, 0.9588], ["O", 0.019, 0.9343, 0.7809], ["Sc", 0.8315, 0.929, 0.779], ["O", 0.4483, 0.5291, 0.8014], ["O", 0.9144, 0.1597, 0.6405], ["Si", 0.2607, 0.3452, 0.7112], ["Si", 0.1431, 0.4866, 0.9479], ["O", 0.0288, 0.6537, 0.8085], ["O", 0.6534, 0.3353, 0.6476], ["Sc", 0.4743, 0.4559, 0.8794], ["Si", 0.339, 0.1902, 0.8279], ["Sc", 0.4961, 0.3163, 0.9387], ["O", 0.842, 0.7311, 0.6474], ["Si", 0.7541, 0.5916, 0.7369], ["O", 0.5286, 0.4922, 0.9615], ["Si", 0.4885, 0.8584, 0.8026], ["O", 0.6319, 0.5812, 0.8539], ["Sc", 0.9937, 0.3477, 0.6661], ["O", 0.9661, 0.4661, 0.6431], ["O", 0.7001, 0.5946, 0.704], ["O", 0.3549, 0.6544, 0.6439], ["O", 0.1846, 0.381, 0.6435], ["O", 0.6415, 0.4324, 0.7484], ["O", 0.4752, 0.4993, 0.6462], ["O", 0.4102, 0.1642, 0.7459], ["O", 0.5375, 0.0402, 0.7108], ["O", 0.1129, 0.4519, 0.9136], ["O", 0.335, 0.488, 0.854], ["O", 0.8143, 0.9992, 0.7432], ["Si", 0.8719, 0.5203, 0.8199], ["Si", 0.3087, 0.4397, 0.8192], ["Sc", 0.112, 0.6722, 0.7176], ["O", 0.1664, 0.8357, 0.9597], ["O", 0.0035, 0.4856, 0.961], ["O", 0.4616, 0.2015, 0.8076], ["Si", 0.2934, 0.8885, 0.6665], ["O", 0.0094, 0.0077, 0.9597], ["Sc", 0.3361, 0.6713, 0.8628], ["O", 0.5719, 0.8184, 0.8631], ["O", 0.3887, 0.8332, 0.7747], ["O", 0.284, 0.0206, 0.682], ["O", 0.8293, 0.833, 0.825], ["O", 0.447, 0.9866, 0.6489], ["O", 0.6937, 0.8213, 0.9616], ["O", 0.8889, 0.2965, 0.7467], ["Sc", 0.8362, 0.9888, 0.9365], ["Sc", 0.9793, 0.2932, 0.8243], ["O", 0.2203, 0.0303, 0.8364], ["O", 0.3261, 0.2011, 0.6427], ["Si", 0.0944, 0.7364, 0.8822], ["O", 0.2165, 0.868, 0.901], ["O", 0.7531, 0.5341, 0.8028], ["O", 0.1313, 0.5519, 0.7518], ["O", 0.352, 0.3087, 0.9105], ["Sc", 0.6767, 0.6582, 0.9387], ["O", 0.4097, 0.2624, 0.8592], ["Si", 0.5592, 0.8104, 0.8982], ["O", 0.3135, 0.4826, 0.6904], ["Si", 0.9716, 0.3045, 0.9009], ["O", 0.8481, 0.3617, 0.8119], ["O", 0.549, 0.6616, 0.9064], ["O", 0.9747, 0.2921, 0.8663], ["Si", 0.7889, 0.0387, 0.6613], ["O", 0.4823, 0.1421, 0.9145], ["O", 0.3595, 0.7382, 0.8221], ["Sc", 0.8046, 0.6432, 0.8775], ["O", 0.1715, 0.8162, 0.643], ["O", 0.5732, 0.0059, 0.8206], ["O", 0.6193, 0.8254, 0.7994], ["O", 0.6052, 0.095, 0.7651], ["O", 0.833, 0.3082, 0.9128], ["Sc", 0.7347, 0.1112, 0.7331], ["O", 0.7718, 0.15, 0.6822], ["Sc", 0.0051, 0.8422, 0.7432], ["Si", 0.9278, 0.8637, 0.6697], ["O", 0.6633, 0.9407, 0.6397], ["O", 0.8377, 0.9408, 0.6771], ["O", 0.8453, 0.6475, 0.9594], ["O", 0.0113, 0.7958, 0.8631], ["O", 0.486, 0.9787, 0.9595], ["O", 0.2559, 0.2725, 0.8172], ["O", 0.9849, 0.1782, 0.9159], ["O", 0.0623, 0.9992, 0.6498], ["Sc", 0.1966, 0.6486, 0.7911], ["O", 0.0327, 0.4588, 0.7027], ["O", 0.1331, 0.3244, 0.7312], ["O", 0.3948, 0.3803, 0.7299], ["O", 0.9169, 0.6257, 0.734], ["O", 0.3226, 0.1939, 0.9621], ["O", 0.3984, 0.7765, 0.9027], ["Sc", 0.7291, 0.9426, 0.8359], ["O", 0.6734, 0.4938, 0.9109], ["O", 0.1826, 0.8379, 0.7439], ["O", 0.1731, 0.4567, 0.8091], ["O", 0.1636, 0.3614, 0.9618], ["O", 0.2748, 0.7826, 0.6915], ["O", 0.871, 0.0977, 0.8115], ["Sc", 0.8388, 0.4835, 0.9335], ["Si", 0.2176, 0.1075, 0.667], ["Sc", 0.569, 0.1546, 0.6775], ["O", 0.8425, 0.8164, 0.914], ["Sc", 0.6327, 0.1967, 0.8004], ["O", 0.7774, 0.7235, 0.7571], ["Si", 0.335, 0.5103, 0.6561], ["Sc", 0.3162, 0.1006, 0.8897], ["Si", 0.0401, 0.4011, 0.7352], ["Sc", 0.172, 0.1985, 0.9354], ["Sc", 0.3236, 0.8419, 0.9364]]}, "definitions": "The barrier for holes is the channel's valence edge less the insulator's, and that for electrons is the insulator's conduction edge less the channel's. By our own rule, the glass's valence edge passes over one filled level for every 20 anions, which in oxides usually puts it 0.2 to 0.7 eV under the highest, and with nitrogen can put it further. Its conduction edge passes over up to as many empty levels that are spread over fewer than ten atoms.", "run_times": ["r²SCAN and HSE06 on the channel's crystal (4 atoms): 11 s on 16 vCPUs (Intel Xeon).", "melt, quench and vibrations of the glass with PET-MAD, 6 runs (108 atoms): 976 to 2,361 s each on 4 vCPUs (AMD EPYC, Intel Xeon).", "r²SCAN relaxation of the glass in the DFT code, 6 runs (108 atoms): 105 to 557 s each on 16 vCPUs (AMD EPYC, Intel Xeon).", "levels of the glass in the DFT code, once with HSE06 and twice with dielectric-dependent PBE0, 6 runs (108 atoms): 223 to 431 s each on 16 vCPUs (AMD EPYC).", "melt and quench of the insulator on the channel with PET-MAD, 10 runs (293 atoms): 768 to 1,494 s each on 16 vCPUs (AMD EPYC, Intel Xeon).", "r²SCAN relaxation of the stack in the DFT code, 10 runs (383 atoms): 377 to 1,167 s each on 16 vCPUs (AMD EPYC, Intel Xeon)."]}